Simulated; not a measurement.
{"formula": "BPO4", "space_group": "I-4", "property": "Raman spectrum", "method": {"name": "harmonic modes at Γ, from force constants, Born charges and Raman tensors by perturbation theory in r²SCAN, with Placzek's formula for a powder's areas at 532 nm and 300 K, off resonance", "program": "The DFT code, with our own scripts for the modes, their symmetries and their areas", "known_error": "In our tests on 40 insulators, half of 110 measured Raman lines were met within 1.4%, and nine in ten within 7%; the line of largest area was the one that is measured strongest in 8 of 10 crystals (whose spectra we took from memory), and no efficiency was set against a measured one."}, "notes": ["Strongest means of largest area. Widths aren't calculated, and a narrow line may stand taller.", "Only a few kinds of bond are examined in naming a mode's motion, so it may also stretch others.", "The remaining notes are on the crystal's structure and ground state.", "The gap in r²SCAN is typically 20 to 30% too narrow, by our tests."], "structure": {"cell": {"a": 4.351, "c": 6.66}, "sites": [["B", "2a", 0, 0, 0], ["P", "2c", 0, 0.5, 0.25], ["O", "8g", 0.1387, 0.2414, 0.1231]], "relaxed_in": "r²SCAN", "starting_structure": "a measured one from the Crystallography Open Database"}, "values": {"lines_allowed_by_symmetry": 11, "strongest_line_cm-1": 483, "strongest_line_percent_of_area": 59, "strongest_line_efficiency_1e-9_per_cm_per_sr": 64, "total_efficiency_1e-9_per_cm_per_sr": 110, "lines": [{"frequency_cm-1": 239, "symmetry": "E", "area_percent_of_strongest": 16, "kinetic_energy_and_motion": "O 98%"}, {"frequency_cm-1": 458, "symmetry": "A", "area_percent_of_strongest": 3, "kinetic_energy_and_motion": "O 100%"}, {"frequency_cm-1": 483, "symmetry": "A", "area_percent_of_strongest": 100, "kinetic_energy_and_motion": "O 100%"}, {"frequency_cm-1": 538, "symmetry": "B", "area_percent_of_strongest": 2, "kinetic_energy_and_motion": "O 68%, P 28%"}, {"frequency_cm-1": 601, "symmetry": "B", "area_percent_of_strongest": 2, "kinetic_energy_and_motion": "O 93%"}, {"frequency_cm-1": 617, "symmetry": "E", "area_percent_of_strongest": 2, "kinetic_energy_and_motion": "O 56%, P 30%"}, {"frequency_cm-1": 913, "symmetry": "B", "area_percent_of_strongest": "<1", "kinetic_energy_and_motion": "B 80%; stretches B–O"}, {"frequency_cm-1": 926, "symmetry": "E", "area_percent_of_strongest": 1, "kinetic_energy_and_motion": "B 75%, O 17%; stretches B–O"}, {"frequency_cm-1": 1052, "symmetry": "B", "area_percent_of_strongest": 3, "kinetic_energy_and_motion": "O 68%, P 32%; stretches P–O"}, {"frequency_cm-1": 1074, "symmetry": "E", "area_percent_of_strongest": 7, "kinetic_energy_and_motion": "O 68%, P 32%; stretches P–O"}, {"frequency_cm-1": 1128, "symmetry": "A", "area_percent_of_strongest": 32, "kinetic_energy_and_motion": "O 100%; stretches P–O"}], "optical_modes_by_where_symmetry_allows_them": {"Raman": "3A", "Raman and infrared": "4B + 4E"}, "mean_electronic_permittivity": 2.53}, "measured": ["Measured: electronic permittivity 2.7 (tetragonal I-4, single crystal, in the basal plane, 300 K, FTIR reflectivity)."], "ground_state": {"method": "r²SCAN", "program": "dft", "energy_above_hull_meV_per_atom": 0, "magnetic_order": "none"}, "notes_on_the_results": {"notes": ["In the vibration at 483 cm⁻¹, with the largest move of an atom taken as 0.1 Å, the first-order changes of length include +0.05 Å for B–O (1.46 Å long) and +0.03 Å for P–O (1.53 Å long).", "Polar modes are given at their transverse frequencies, with only the Raman area that is scattered within about 15 cm⁻¹ of those. Their longitudinal and oblique waves scatter at other frequencies, up to 1273 cm⁻¹, and are left out of the lines, the total and the shares.", "A separate calculation of its harmonic spectrum, by frozen waves, found no imaginary mode at its own wavevectors."]}, "run_times": {"this_property": ["r²SCAN DFPT Γ-point phonons, permittivity and Born charges with their ground state (6 atoms, 144 k-points, further k-points of its own for the field's response): 12 s on 4 vCPUs (AMD EPYC).", "r²SCAN DFPT Raman tensors and χ⁽²⁾ with their ground state (6 atoms, 4×4×4 k-mesh, further k-points of its own for the field's response): 5 s on 16 vCPUs (AMD EPYC).", "Together these used 2.1 vCPU-minutes."]}}